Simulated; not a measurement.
{"formula": "K2S", "space_group": "Fm-3m", "property": "relaxed structure and ground state", "method": {"name": "r²SCAN", "program": "dft", "in_general": "The crystal is relaxed with density functional theory in a plane-wave PAW code, using r²SCAN, a meta-GGA functional, with spin. DFT starts from a learned potential's guess (PET-MAD or PET-OMat) where that lies near the starting structure, and from the starting structure too where the guess goes far. A few collinear magnetic orders are tried wherever a moment survives, and the relaxation keeps the starting symmetry unless such an order lowers it. All this is at 0 K, for perfectly ordered crystals, without zero-point energy, spin–orbit coupling, a Hubbard U or long-range dispersion forces."}, "structure": {"cell": {"a": 7.406}, "sites": [["K", "8c", 0.25, 0.25, 0.25], ["S", "4a", 0, 0, 0]], "relaxed_in": "r²SCAN", "starting_structure": "a measured one from the Crystallography Open Database", "before_relaxation": {"space_group": "Fm-3m", "cell": {"a": 7.391}, "sites": [["K", "8c", 0.25, 0.25, 0.25], ["S", "4a", 0, 0, 0]]}}, "values": {"volume_Å3_per_atom": 33.85, "density_g_per_cm3": 1.8, "formation_energy_eV_per_atom": -1.264, "cohesive_energy_eV_per_atom": 2.82, "band_gap_eV": 2.75, "least_direct_gap_eV": 2.95, "magnetic_order": "none"}, "measured": ["Measured at an unlisted temperature: a = 7.391 Å (Zintl et al., Zeitschrift für Elektrochemie und angewandte physikalische Chemie 40, 588, 1934; COD 1011375). Cells that old were often given in kX units, and so may be 0.2% too short. The relaxed volume is 0.6% larger."], "notes_on_the_results": {"notes": ["Relaxed K₂S: space group Fm-3m, 3 atoms in the primitive cell, 33.85 Å³ per atom, 1.80 g/cm³", "Neighbours: K has 4 S at 3.21 Å [KS₄ tetrahedron]. S has 8 K at 3.21 Å [SK₈ cube]. The shortest K–K distance is 3.70 Å.", "Formation energy: −1.264 eV per atom, from bcc K (space group Im-3m) and orthorhombic S₈ (space group Fddd).", "Cohesive energy: 2.82 eV per atom, from free atoms. The elements' own are K 0.85, S 2.95. The calculated values leave out spin–orbit coupling, which lowers the cohesive energy of this crystal by 0.01 eV per atom, to 2.81. That estimate has only the changes in the elements' own cohesive energies.", "Magnetism: no moments survive from a start with parallel spins.", "Band gap (r²SCAN): 2.75 eV, indirect, from X to Γ. The least direct gap is 2.95 eV, at Γ."]}, "run_times": {"this_calculation": ["r²SCAN single point, 2 runs (3 atoms): 1 s (7×7×7 k-mesh) and 3 s (5×5×5 k-mesh, spin-polarised) on 4 vCPUs (AMD EPYC).", "r²SCAN relaxation (3 atoms, 5×5×5 k-mesh, 4 steps): 3 s on 4 vCPUs (AMD EPYC).", "r²SCAN single point with band energies, 2 runs (3 atoms, 5×5×5 k-mesh): 1 s (bands at 30 k-points) and 1 s (bands at 5 k-points) on 4 vCPUs (AMD EPYC).", "Together these used 36 vCPU-seconds."]}}